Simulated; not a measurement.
{"formula": "Sc4Hf3NbN8", "space_group": "R-3m", "property": "electric field gradients and quadrupole couplings", "method": {"name": "r²SCAN", "program": "dft", "known_error": "In our tests on 74 crystals, 83 quadrupole couplings of various elements lay typically 10% from the measured ones, and within 25% four times in five, though small ones can be far off."}, "notes": ["The gradients are for atoms at rest. Vzz is the tensor's principal value of largest size. A coupling is the size of eQVzz/h, for the isotope's tabulated quadrupole moment Q (Stone, IAEA, INDC(NDS)-0833, 2021). A site's number counts its element's sites in the structure's order.", "Spin–orbit coupling is left out, which can move the gradients at and beside Hf. In our tests it moved some heavy elements' by next to nothing, and Bi's in Bi₂Se₃ by over half."], "caution": "Some of these results are doubtful; see the notes after them.", "structure": {"cell": {"a": 6.342, "c": 15.607}, "sites": [["Sc", "3a", 0, 0, 0], ["Sc", "9e", 0.5, 0, 0], ["Hf", "9d", 0.5, 0, 0.5], ["Nb", "3b", 0, 0, 0.5], ["N", "6c", 0, 0, 0.2483], ["N", "18h", 0.1658, 0.8342, 0.0842]], "relaxed_in": "r²SCAN", "starting_structure": "a calculated one from the Alexandria database"}, "values": {"sites": {"Sc1": {"Vzz_1e21_V_per_m2": 0.03}, "Sc2": {"Vzz_1e21_V_per_m2": -0.36, "asymmetry": 0.23, "isotope": "45Sc", "quadrupole_coupling_size_MHz": 1.92, "highest_NQR_line_MHz": 0.408}, "Hf": {"Vzz_1e21_V_per_m2": -2.25, "asymmetry": 0.67, "isotope": "177Hf", "quadrupole_coupling_size_MHz": 183, "highest_NQR_line_MHz": 37.3}, "Nb": {"Vzz_1e21_V_per_m2": -0.81, "asymmetry": 0.0, "Vzz_axis": "along c", "isotope": "93Nb", "quadrupole_coupling_size_MHz": 6.3, "highest_NQR_line_MHz": 1.05}, "N1": {"Vzz_1e21_V_per_m2": -0.04, "asymmetry": 0.0, "isotope": "14N", "quadrupole_coupling_size_MHz": 0.02, "highest_NQR_line_MHz": 0.015}, "N2": {"Vzz_1e21_V_per_m2": 0.46, "asymmetry": 0.06, "isotope": "14N", "quadrupole_coupling_size_MHz": 0.227, "highest_NQR_line_MHz": 0.174}}}, "ground_state": {"method": "r²SCAN", "program": "dft", "energy_above_hull_meV_per_atom": 38, "magnetic_order": "none"}, "notes_on_the_results": {"notes": ["By Löwdin's projections, Nb's d orbitals hold 3.85 electrons, and dxy + dx²−y² − (dxz + dyz)/2 − dz² is −0.05, with z along the axis of Vzz. These counts move charge from anions to cations, so they compare only between sites with like neighbours, and to about 0.03 electron. A positive imbalance makes Vzz more positive, but uneven p orbitals, which aren't counted, often outweigh it.", "At Sc1, Sc2, Hf, N1 and N2, a coarser mesh of k-points may change the gradient by up to a quarter, or by 0.04 × 10²¹ V/m² where it is small.", "At Sc1 the asymmetry comes out as 0.00, and 45Sc's coupling and highest NQR line as 0.148 and 0.032 MHz. Only Vzz is given as a value, and it shows only that the gradient is near zero, since in a metal so small a one may be mostly the k-mesh's noise."]}, "run_times": {"this_property": ["r²SCAN single point with electric field gradients, 2 runs (16 atoms): 9 s (8×8×8 k-mesh) and 13 s (1,024 k-points) on 16 vCPUs (AMD EPYC).", "r²SCAN single point (16 atoms, 11×11×11 k-mesh): 21 s on 16 vCPUs (AMD EPYC).", "Together these used 11 vCPU-minutes."]}}